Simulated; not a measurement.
{"formula": "GaAl3N4", "space_group": "Pmn2_1", "property": "band gap's change with temperature", "method": {"name": "the non-adiabatic theory of Allen, Heine and Cardona, with r²SCAN's electrons and harmonic phonons from displaced atoms in a supercell, and a learned potential's thermal expansion", "program": "VASP 6.6.1, with our DFT code for the Born charges, the electronic permittivity and the expansion's effect on the gap; UPET 0.3.1 for the learned potentials; phonopy 4.13.0 to test the phonons; and our own scripts for the force constants, the longest polar waves, Fröhlich's estimate and the expansion", "known_error": "In our tests on tetrahedral group IV, III–V and II–VI semiconductors, 12 slopes near 300 K were typically 12% off measurement, mostly too gentle, and 15 zero-point shifts 40% off (most against the values in Miglio et al., arXiv:2011.12765), mostly too large in size, but other crystals may err far more: in LiH the method missed nearly all of the gap's measured fall from 0 to 300 K."}, "notes": ["Each shift, and each change of the cell, is from the static crystal, whose atoms are at rest. A band edge's shift is positive upward in energy. The edges' wave vectors are the ground state's, and a real or warm crystal may order its valleys otherwise. Excitons, spin–orbit coupling and the phonons' anharmonicity are left out.", "The thermal expansion is by the quasi-harmonic approximation to first order, in the learned potential PET-OMAD, on a structure that the potential relaxed and DFT didn't. Its strains are put on the cell that is given, and DFT gives their effect on the gap.", "Such potentials' expansions are typically 10 to 20% off measurement, and sometimes far more, and they often err on which axis expands more.", "The phonons were calculated in one supercell, of 64 atoms and with one wave vector for its electrons, and interpolated to a mesh of 12×14×14, with a correction for longer polar waves.", "A broadening of the levels by 20 meV leaves the polar phonons' part of the slope unsure by about 20%, and usually too steep.", "The interpolation has the atoms' dipoles but not their quadrupoles, which overstates the piezoelectric coupling to sound, and can steepen the gap's fall by a few hundredths of a meV/K.", "Fröhlich's binding, αħω, is what the field of the polar phonons alone would give a carrier at its band edge, and is only for comparison. Its mass is the square of the mean of √m over directions and over the edge's bands, a polar phonon's energy from the edge.", "The gap at 300 K is the ground state's gap plus the shift, so it has that gap's error.", "The remaining notes are on the crystal's structure and ground state.", "The gap in r²SCAN is typically 20 to 30% too narrow, by our tests."], "structure": {"cell": {"a": 6.248, "b": 5.41, "c": 5.039}, "sites": [["Ga", "2a", 0, 0.1661, 0], ["Al", "2a", 0, 0.8314, 0.4996], ["Al", "4b", 0.2499, 0.3339, 0.4995], ["N", "2a", 0, 0.1651, 0.3899], ["N", "2a", 0, 0.8248, 0.876], ["N", "4b", 0.2444, 0.6631, 0.3758]], "relaxed_in": "r²SCAN", "starting_structure": "a calculated one from the Alexandria database"}, "values": {"slope_at_300_K_meV_per_K": -0.45, "zero_point_shift_meV": -395, "shift_at_300_K_meV": -459, "change_from_0_to_300_K_meV": -64, "band_gap_at_300_K_in_r²SCAN_eV": 3.72, "by_vibrations_at_a_fixed_lattice": {"slope_at_300_K_meV_per_K": -0.37, "zero_point_shift_meV": -328, "shift_at_300_K_meV": -383}, "by_thermal_expansion": {"slope_at_300_K_meV_per_K": -0.08, "zero_point_shift_meV": -67, "shift_at_300_K_meV": -76}, "valence_edge_at_a_fixed_lattice": {"at": "Γ", "slope_at_300_K_meV_per_K": 0.17, "zero_point_shift_meV": 177, "shift_at_300_K_meV": 203}, "conduction_edge_at_a_fixed_lattice": {"at": "Γ", "slope_at_300_K_meV_per_K": -0.2, "zero_point_shift_meV": -151, "shift_at_300_K_meV": -180}, "frohlich_coupling": {"hole": 1.4, "electron": 0.66}, "frohlich_binding_meV": {"hole": 153, "electron": 70}, "frohlich_mass_m_e": {"hole": 1.5, "electron": 0.3}, "mean_electronic_permittivity": 4.5, "mean_static_permittivity": 8.5, "mean_polar_phonon_meV": 106, "mean_phonon_meV": 63, "rms_displacement_along_one_axis_pm": {"N": {"0 K": 4.8, "300 K": 5.8}, "Al": {"0 K": 4.1, "300 K": 5.5}, "Ga": {"0 K": 3.4, "300 K": 5.5}}, "volume_change_in_a_learned_potential_percent": {"0 K": 0.82, "300 K": 0.93}, "axes_change_at_300_K_in_a_learned_potential_percent": {"a": 0.3, "b": 0.28, "c": 0.35}}, "measured": ["Measured on Al0.75Ga0.25N (alloy, wurtzite, P63mc): band gap 5.25 eV (film, 300 K, deep-UV photoluminescence).", "Measured on Al3GaN4 (alloy, P63mc): band gap 5.2 eV (film, doped, 295 K, photoluminescence)."], "ground_state": {"method": "r²SCAN", "program": "our DFT code", "energy_above_hull_meV_per_atom": 2, "band_gap_eV": 4.18, "magnetic_order": "none"}, "notes_on_the_results": {"notes": ["A second learned potential, PET-MAD, gives its own expansion, likewise of a structure that it relaxed, which moves the gap by −74 meV at 0 K and −85 meV at 300 K, with a slope of −0.100 meV/K.", "Halving that mesh moves the shifts at 0 and 300 K by 16 and 14 meV, and the slope by 0.01 meV/K.", "In VASP's runs for the vibrations, the gap between the wave vectors of the ground state's edges is 4.19 eV before any shift."]}, "run_times": {"this_property": ["Our DFT code, r²SCAN single point, 8 runs (16 atoms): from 5 s (54 k-points) to 20 s (240 k-points) on 4 vCPUs (AMD EPYC), summing to 2.1 min.", "Our DFT code, r²SCAN DFPT permittivity and Born charges with their ground state (16 atoms, 54 k-points, further k-points of its own for the field's response): 11 s on 16 vCPUs (AMD EPYC).", "The learned potential PET-OMAD, relaxation, and quasi-harmonic phonons in supercells (16-atom unit cell): 2.2 min on 4 vCPUs (AMD EPYC).", "Our DFT code, r²SCAN single point with band energies, 7 runs (16 atoms, 54 k-points, bands at 57 k-points): 11 to 15 s each on 4 vCPUs (AMD EPYC), summing to 93 s.", "The learned potential PET-MAD, relaxation, and quasi-harmonic phonons in supercells (16-atom unit cell): 3.3 min on 4 vCPUs (AMD EPYC)."]}}